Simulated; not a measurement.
{"formula": "Ca11Mg9Zn4", "space_group": "Cmmm", "property": "Bader charges", "method": {"name": "r²SCAN, with Bader's analysis of the density", "program": "our DFT code", "known_error": "In our tests on over 100 crystals, our DFT code's and VASP's mean charges of an element differed by 0.01 e in the median, and by about 0.3 e at most, in perchlorates, where our DFT code's match a calculation with all the electrons."}, "notes": ["Sites are numbered by element in the order of the structure's list, and are given only where an element's atoms differ by 0.05 e or more.", "A Bader charge is not an oxidation state: in a salt it's usually smaller, and in an alloy it also counts how the atoms share the space.", "Our own script averages the atoms' charges, and gives any maximum of the density on a bond between two like atoms of a non-metal or metalloid to those atoms.", "Electrons between the atoms, as in an electride, count as an atom's unless the density has a maximum there."], "structure": {"cell": {"a": 15.339, "b": 23.257, "c": 3.866}, "sites": [["Ca", "2a", 0, 0, 0], ["Ca", "4g", 0.3036, 0, 0], ["Ca", "4i", 0, 0.159, 0], ["Ca", "4i", 0, 0.3692, 0], ["Ca", "8p", 0.2431, 0.1711, 0], ["Mg", "2c", 0.5, 0, 0.5], ["Mg", "8q", 0.1041, 0.2639, 0.5], ["Mg", "8q", 0.1487, 0.0708, 0.5], ["Zn", "8q", 0.148, 0.4019, 0.5]], "relaxed_in": "r²SCAN", "starting_structure": "a calculated one from the Alexandria database"}, "values": {"mean_charges_e": {"Ca": 1.23, "Mg": -0.61, "Zn": -2.01}, "charges_of_unlike_sites_e": {"Ca1": 1.18, "Ca2": 1.29, "Ca3": 1.2, "Ca4": 1.3, "Ca5": 1.2, "Mg1": 0.59, "Mg2": -0.77, "Mg3": -0.76}, "mean_basin_volumes_Å3": {"Ca": 17.5, "Mg": 36.7, "Zn": 41.8}}, "ground_state": {"method": "r²SCAN", "program": "our DFT code", "energy_above_hull_meV_per_atom": 42, "magnetic_order": "none"}, "run_times": {"this_property": ["Our DFT code, r²SCAN single point with Bader charges (24 atoms, 168 k-points): 39 s on 16 vCPUs (AMD EPYC)."]}}